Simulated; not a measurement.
{"formula": "C18H20CuN4O6", "space_group": "P-1", "property": "electronic permittivity and Born charges", "method": {"name": "HSE06 perturbation theory, with the ions held, on the structure from r²SCAN+rVV10, in its magnetic order", "program": "dft", "known_error": "In our tests of HSE06 on 15 magnetic insulators, beside four in which it gave no value or didn't finish, the electronic permittivity was typically 6% from the measured one, and no crystal's mean error was much over 10%, except in two compounds of Eu, whose values were 20 and 51% too high, but no tested crystal was molecular or hydrogen-bonded or was made of layers or chains."}, "notes": ["The indices and the reflectance, at normal incidence, hold well below the gap and above the vibrations, and the polarisability is by Clausius and Mossotti's relation. A single permittivity is a mean over directions, and the single index and the reflectance follow from the mean electronic permittivity. The principal indices are listed lowest first, and the birefringence is their spread.", "Tensors have x along a and y in the plane of a and b, and a Born tensor is that of the atom at its site's listed position, with a row for each direction of the field. An element's sites are numbered in the structure's order.", "The structure's stability wasn't tested in HSE06.", "The remaining notes are on the crystal's structure and ground state.", "r²SCAN binds monovalent Cu in oxides too weakly against divalent Cu and the metal, by about 0.1 eV for each Cu atom in our test against measurement. So it makes Cu₂O unstable against CuO and Cu, though the real one is stable.", "Without a U, the gap in r²SCAN+rVV10 of a compound with moments on an open d shell can be several times too narrow.", "r²SCAN+rVV10 can choose the wrong magnetic order, or give one to a crystal that really has none."], "caution": "The crystal's structure or ground state is in some doubt; see the notes after the results.", "values": {"electronic_permittivity": 2.81, "refractive_index": 1.68, "principal_refractive_indices": [1.492, 1.656, 1.858], "birefringence": 0.366, "reflectance_below_the_gap": 0.064, "electronic_polarisability_Å3_per_formula_unit": 40.8, "electronic_permittivity_tensor": [[3.05, 0.35, -0.25], [0.35, 2.42, -0.27], [-0.25, -0.27, 2.95]], "born_charges_e": [{"site": "N1", "mean": -0.6, "tensor": [[-1.01, -0.36, 0.11], [-0.37, -0.42, 0.11], [0.26, 0.14, -0.37]]}, {"site": "N2", "mean": 0.5, "tensor": [[1.18, 0.62, -0.82], [0.84, 0.06, -0.38], [-1.34, -0.52, 0.27]]}, {"site": "H1", "mean": 0.93, "tensor": [[0.32, 0.03, -0.34], [-0.03, 0.68, -0.81], [0.06, -0.56, 1.81]]}, {"site": "H2", "mean": 0.19, "tensor": [[0.22, -0.07, 0.04], [0.02, 0.21, 0], [-0.01, 0.04, 0.14]]}, {"site": "H3", "mean": 0.06, "tensor": [[0.1, -0.07, 0.06], [-0.01, 0.01, -0.02], [0.04, -0.01, 0.06]]}, {"site": "H4", "mean": 0.0, "tensor": [[0.03, 0.11, -0.04], [0.06, 0.07, 0.01], [-0.03, 0.05, -0.09]]}, {"site": "H5", "mean": 0.08, "tensor": [[-0.02, -0.1, -0.02], [-0.08, 0.21, 0.02], [-0.03, 0.02, 0.06]]}, {"site": "H6", "mean": 0.17, "tensor": [[0.25, 0.04, -0.1], [0.02, 0.13, 0.02], [-0.06, 0.03, 0.13]]}, {"site": "H7", "mean": 0.11, "tensor": [[0.09, 0.01, 0], [-0.02, 0.2, 0.05], [0, 0.07, 0.05]]}, {"site": "H8", "mean": 0.15, "tensor": [[0.16, 0, 0.03], [-0.08, 0.17, 0.04], [0.02, 0.02, 0.12]]}, {"site": "H9", "mean": -0.02, "tensor": [[-0.01, 0, -0.05], [0, 0.07, 0.14], [-0.05, 0.07, -0.11]]}, {"site": "H10", "mean": -0.03, "tensor": [[-0.01, 0.01, 0.03], [0.02, -0.04, -0.14], [0.07, -0.11, -0.04]]}, {"site": "Cu", "mean": 1.91, "tensor": [[2.22, 0.66, -0.57], [0.58, 1.54, 0.3], [-0.53, 0.36, 1.97]]}, {"site": "C1", "mean": 1.53, "tensor": [[0.97, -0.76, 0.36], [-0.71, 1.39, 0.16], [0.76, -0.34, 2.25]]}, {"site": "C2", "mean": -0.08, "tensor": [[-0.01, 0.05, 0.04], [0.03, -0.13, -0.18], [0.06, -0.25, -0.1]]}, {"site": "C3", "mean": 0.23, "tensor": [[0.44, 0.22, -0.37], [0.06, 0.08, -0.2], [0.14, -0.03, 0.17]]}, {"site": "C4", "mean": 0.25, "tensor": [[0.49, 0.05, 0.22], [0.32, 0.13, 0.1], [-0.44, -0.23, 0.13]]}, {"site": "C5", "mean": -0.13, "tensor": [[0.1, -0.2, 0.88], [-0.05, -0.15, 0.36], [0.26, 0.16, -0.34]]}, {"site": "C6", "mean": -0.31, "tensor": [[-0.75, -0.18, -0.03], [-0.17, -0.16, -0.12], [-0.07, -0.13, -0.02]]}, {"site": "C7", "mean": 0.12, "tensor": [[0.14, -0.02, -0.01], [-0.04, 0.06, -0.04], [-0.08, 0.03, 0.15]]}, {"site": "C8", "mean": -0.4, "tensor": [[-0.43, -0.19, 0.31], [-0.29, -0.29, 0.19], [0.53, 0.3, -0.47]]}, {"site": "C9", "mean": 0.54, "tensor": [[0.93, 0.28, -0.36], [0.44, 0.18, -0.26], [-0.44, -0.24, 0.5]]}, {"site": "O1", "mean": -1.45, "tensor": [[-1.2, 0.49, 0.11], [0.43, -1.44, 0.24], [-0.39, 0.61, -1.71]]}, {"site": "O2", "mean": -1.43, "tensor": [[-2.08, -0.47, 0.5], [-0.94, -0.87, 0.61], [1.39, 0.73, -1.34]]}, {"site": "O3", "mean": -1.38, "tensor": [[-0.98, 0.19, -0.3], [0.27, -0.9, -0.02], [-0.39, -0.05, -2.24]]}]}, "structure": {"cell": {"a": 7.643, "b": 7.73, "c": 8.967, "alpha": 65.48, "beta": 71, "gamma": 79.57}, "sites": [["N", "2i", 0.1972, 0.1677, 0.9547], ["N", "2i", 0.2361, 0.4529, 0.3338], ["H", "2i", 0.0419, 0.2958, 0.4826], ["H", "2i", 0.1702, 0.3445, 0.7147], ["H", "2i", 0.1902, 0.8092, 0.564], ["H", "2i", 0.2182, 0.05, 0.4244], ["H", "2i", 0.2302, 0.6065, 0.0824], ["H", "2i", 0.2428, 0.0104, 0.1894], ["H", "2i", 0.4547, 0.5135, 0.6276], ["H", "2i", 0.4694, 0.8309, 0.8771], ["H", "2i", 0.4795, 0.7986, 0.6373], ["H", "2i", 0.48, 0.1447, 0.5808], ["Cu", "1a", 0, 0, 0], ["C", "2i", 0.1395, 0.9984, 0.6885], ["C", "2i", 0.2469, 0.9415, 0.5402], ["C", "2i", 0.2541, 0.3094, 0.8011], ["C", "2i", 0.2939, 0.1246, 0.0675], ["C", "2i", 0.3033, 0.5667, 0.1792], ["C", "2i", 0.4125, 0.4032, 0.7535], ["C", "2i", 0.4547, 0.9099, 0.5206], ["C", "2i", 0.4532, 0.2136, 0.0298], ["C", "2i", 0.4798, 0.6477, 0.1329], ["O", "2i", 0.0226, 0.1376, 0.6706], ["O", "2i", 0.0694, 0.3895, 0.3606], ["O", "2i", 0.1697, 0.8977, 0.8325]], "relaxed_in": "r²SCAN+rVV10", "starting_structure": "a measured one from the Crystallography Open Database"}, "ground_state": {"method": "r²SCAN+rVV10", "program": "dft", "energy_above_hull_meV_per_atom": 265, "magnetic_order": "ferromagnetic", "kind_of_order_is_decided_in_this_method": false}, "notes_on_the_results": {"notes": ["The remaining notes are on the crystal's structure and ground state.", "Its volume ends 7% smaller and its cell's b ends 6% shorter than in the measured structure from which it began. The calculation leaves out thermal and zero-point expansion.", "The magnetic order is undecided, since the lowest states are too close to rank with confidence. The spins lie 7.6 Å or more apart and hardly couple, so they would be paramagnetic at all but the lowest temperatures.", "The gap depends on the order: in r²SCAN+rVV10 and on the same k-points, another state, with opposed spins and no net moment, has a gap that is 0.09 eV wider."]}, "run_times": {"this_property": ["HSE06 single point (49 atoms, 12 k-points, spin-polarised): 23 s on 16 vCPUs (AMD EPYC).", "HSE06 DFPT permittivity and Born charges with their ground state (49 atoms, 12 k-points, further k-points of its own for the field's response, spin-polarised): 3.6 min on 32 vCPUs (AMD EPYC).", "Together these used 2.0 vCPU-hours."]}}